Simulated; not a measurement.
{"formula": "Cs2KMn(CN)6", "space_group": "P2_1/c", "property": "a calculation that gave no result", "of": {"calculation": "magnetocrystalline anisotropy", "settings": {"functional": "r2SCAN", "self-consistent": false}}, "method": {"name": "magnetocrystalline anisotropy, for the crystal as relaxed in r²SCAN", "program": "dft"}, "notes": ["The remaining notes are on the crystal's structure and ground state.", "r²SCAN can choose the wrong magnetic order, or give one to a crystal that really has none."], "caution": "The crystal's structure or ground state is in some doubt; see the notes after the results.", "structure": {"cell": {"a": 7.67, "b": 8.234, "c": 13.417, "beta": 123.38}, "sites": [["Cs", "4e", 0.2164, 0.0755, 0.7438], ["K", "2a", 0, 0, 0], ["Mn", "2d", 0.5, 0, 0.5], ["C", "4e", 0.2581, 0.1283, 0.4673], ["C", "4e", 0.3299, 0.7002, 0.9554], ["C", "4e", 0.4082, 0.0228, 0.3317], ["N", "4e", 0.1121, 0.2033, 0.4454], ["N", "4e", 0.2263, 0.6838, 0.4273], ["N", "4e", 0.3546, 0.0395, 0.2325]], "relaxed_in": "r²SCAN", "starting_structure": "a measured one from the Crystallography Open Database"}, "ground_state": {"method": "r²SCAN", "program": "dft", "energy_above_hull_meV_per_atom": 135, "magnetic_order": "ferromagnetic", "kind_of_order_is_decided_in_this_method": false}, "notes_on_the_results": {"notes": ["The anisotropy is not settled, since second variation comes out unstable, and self-consistent runs alone aren't made for an order of so low a symmetry. The finest k-mesh has 24 points, with a smearing of 0.05 eV. An unstable response may be the method's fault, or the calculated collinear order may be no minimum.", "The remaining notes are on the crystal's structure and ground state.", "The magnetic order is undecided, since the lowest states are too close to rank with confidence. The spins lie 7.7 Å or more apart and hardly couple, so they would be paramagnetic at all but the lowest temperatures.", "Without a U, the gap in r²SCAN of a compound with moments on an open d shell can be several times too narrow."]}, "run_times": {"this_calculation": ["r²SCAN single point with force-theorem magnetic anisotropy, stopped by an error, 3 runs (32 atoms, 24 k-points, spin-polarised): 2.5 to 3.9 min each on 16 vCPUs (AMD EPYC), summing to 9.3 min.", "r²SCAN single point (32 atoms, 24 k-points, spin-polarised): 88 s on 16 vCPUs (AMD EPYC).", "pymatgen, Ewald sums of magnetic dipoles: 1 s on 4 vCPUs (AMD EPYC).", "Together these used 2.9 vCPU-hours."]}}